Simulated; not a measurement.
{"film": "amorphous Ga₂O₃", "defect": "one added H", "method": "Plane-wave PAW DFT in VASP 6.6.1, with the potentials In_d, Ga_d_GW, Zn, O and H, at 450 eV, in a periodic amorphous cell of about 72 metal atoms, made self-consistent at the one k-point (¼, ¼, ¼). Each run begins with a rough one in PBEsol, which in a charged cell gives a BRMIX warning, as it starts from neutral atoms. Every run is a single point at a structure that r²SCAN relaxed in our DFT code, in a cell that a learned potential had quenched. A defect's structure is a minimum from a search about one site. It needn't be the lowest there, nor its charge the stable one. The cell has one defect for about 100 O, and a uniform background cancels any charge. Its O are matched to the perfect film's by the least movement, which also names any vacant site, and a distance from the defect is from the nearest of that site and its H. r²SCAN and LAK are meta-GGAs, and HSE06 is a screened hybrid. A shift is a core electron's binding energy, as XPS sees it, less its element's mean in the perfect cell. An initial-state shift has no hole, and is that of the depth of r²SCAN's 1s level, for the metals too. A shift with the hole comes from the cost in total energy of taking an electron from one atom's O 1s, In 3d, Ga 2p or Zn 2p shell and out of the cell, while the valence electrons relax, without spin, and the atoms and the other core electrons are held. That cost less the 1s level's depth is set against its mean over eight O, or two atoms of that metal, drawn at random from the perfect cell, and the difference is added to the initial-state shift. A defect's cell is aligned with the perfect one on the levels of the half of the atoms that lie furthest from the defect. The atoms described are any hydroxyl's O, the nearest metal to any H on metal and, where electrons are trapped, the nearby metal or pair of metals whose spheres gain most s electrons in r²SCAN. Beside an H, those must also match the metals that hold the electrons in our DFT code. If that leaves no O or no metal, the most changed one is added, which is that within 4 Å whose 1s level the defect moves most, up or down. In, Ga and Zn count as bonded to O within 2.65, 2.35 and 2.5 Å, and to H within 2.45, 2.2 and 2.25, and H to O within 1.3.", "film's_making": "The film is modelled by 8 cubic, periodic and stoichiometric cells of 180 atoms, with no surface and no hydrogen of their own. A learned potential cooled each from a melt, at 10 K/ps from 1,900 to 700 K, at no pressure. r²SCAN relaxed the cells to zero pressure, though a cube keeps a shear stress of about 1 GPa, and aged them: it put a vacancy (neutral, and +2) or a proton at each O, or a hydride beside each metal atom, relaxed, undid that and relaxed again, and kept any form that was over 0.04 eV lower with no O–O or metal–metal bond. A wider search can still find lower ones. A sputtered or ALD film isn't made so, and its structure may differ.", "known_errors": "An initial-state shift can have the wrong sign beside a defect: in our first 450 or so defects, r²SCAN's hole added 0.4 to 1.0 eV at a hydroxyl, and took 0.3 to 1.0 eV from a metal with trapped electrons, 0.2 ± 0.1 from a hydride's metal and 0.1 ± 0.2 from an O beside a vacancy. Beside a charged defect that was alone, with no free carriers, the shifts would be roughly 0.2 eV higher for each positive charge and lower for each negative one, which can be 100% of them, and that isn't added. The few drawn atoms leave the zero of the shifts with a hole unsure by about 0.04 eV, or 8% of a shift of 0.5 eV. In five defects' cells, a cutoff of 600 eV or four k-points moved r²SCAN's shifts by at most 0.01 eV, or 2% of their mean size. Between gases, such shifts were within about 5% of those of PySCF with all electrons, though each metal had only two or three gases. No larger cell was tried, and no second code has repeated a film.", "lab_check": "Against hydroxyls' measured O 1s shifts in eight crystalline hydroxides and oxyhydroxides, r²SCAN's were 14% (0.16 eV) off on average, mostly too small, which passes our bar of 25%. LAK's and HSE06's were 12% off. In amorphous InGaZnO₄, ZnGa₂O₄ and ZnAl₂O₄, seven separations of O 1s from a metal's line, less the same in that metal's own oxide, were 92% (0.23 eV) off in r²SCAN, which misses that bar, though the sources themselves scatter by 0.1 to 0.3 eV. The shifts of metal–metal bonds in GaSe and InSe had the right sign and were 33% too small, but are too few for a test. No shift at a vacancy or a hydride was checked.", "series": "XPS shifts: added H atoms in amorphous Ga₂O₃", "cell": {"name": "cell 4, site 104", "atoms_with_no_defect": "Ga72 O108", "side_Å": 12.82, "film's_density_g/cm³": 5.26}, "charge": "−1", "hydrogen_is": "a hydroxyl", "atoms_within_4_Å_of_the_defect_or_described_below,_by_their_numbers_in_this_cell,_xyz_in_Å": "H 180: 0.00 0.00 0.00; O 86: 0.75 0.62 -0.29; O 156: -0.42 -1.48 0.39; Ga 65: 1.94 -0.72 -0.69; Ga 37: 0.57 2.39 -1.04; O 155: 2.29 -1.05 1.23; O 146: -0.92 1.76 -2.04; Ga 56: -2.14 -2.05 0.39; O 104: 1.49 -2.35 -1.37; Ga 32: 0.15 -3.20 -0.31; Ga 71: -0.27 0.44 -3.23; Ga 35: 2.15 0.29 2.47; O 157: -1.58 -0.78 -2.78; O 168: -0.16 3.25 0.51; O 159: 1.48 0.01 -2.95; O 97: -2.73 1.54 1.17; Ga 46: -2.25 0.36 2.56; O 162: 1.49 2.02 2.42; O 176: 2.39 2.70 -0.35; Ga 64: -0.62 -1.11 3.53; O 134: -3.14 -1.17 1.71; O 148: -1.41 -3.16 -1.51; O 83: 3.71 -0.17 -0.99; Ga 33: -1.86 3.15 1.19; Ga 63: -3.22 -0.30 -2.15; O 160: -3.50 -1.49 -0.82", "about_this_form": ["A wider search in r²SCAN has since found a lower form at this site and charge.", "Its H is bonded as at charge +1, and metals nearby trap the two further electrons. Except in Ga-rich films with no In, such forms nearly always lie over their site's form at +1 in HSE06, even with the Fermi level at the conduction edge.", "The film doesn't go back once this defect is undone, so its changes include a lasting rearrangement."], "atoms": [{"line": "O 1s of atom 86", "is": "a hydroxyl's O", "neighbours_(and_how_many_O_each_metal_has)": "Ga at 1.83 Å (4 O), Ga at 1.93 Å (5 O); H at 1.019 Å", "from_the_defect_Å": 1.02, "in_the_perfect_film": "Ga at 1.83 Å (5 O), Ga at 1.90 Å (4 O), Ga at 1.93 Å (5 O)", "moved_from_there_Å": 0.05, "initial-state_shift_in_r²SCAN_eV": 0.24, "of_which_the_change_from_the_perfect_film_eV": 0.23, "shift_with_the_hole_eV": {"r²SCAN": 0.78, "LAK": 0.86, "HSE06": 0.78}}, {"line": "Ga 2p of atom 64", "is": "a metal with a share of the trapped electrons", "neighbours": "O at 1.88, 1.94 and 1.95 Å; nearest metal Ga at 2.41 Å", "from_the_defect_Å": 3.75, "in_the_perfect_film": "O at 1.86, 1.91, 1.92, 2.02 and 2.04 Å; nearest metal Ga at 2.92 Å", "moved_from_there_Å": 0.75, "s_electrons_gained_in_r²SCAN": 0.16, "initial-state_shift_in_r²SCAN_eV": -0.34, "of_which_the_change_from_the_perfect_film_eV": -0.18, "shift_with_the_hole_eV": {"r²SCAN": -0.72, "LAK": -0.8, "HSE06": -0.77}}, {"line": "Ga 2p of atom 46", "is": "a metal with a share of the trapped electrons", "neighbours": "O at 1.88, 1.96, 1.97 and 2.18 Å; nearest metal Ga at 2.41 Å", "from_the_defect_Å": 3.43, "in_the_perfect_film": "O at 1.85, 1.90, 1.94, 1.96 and 2.09 Å; nearest metal Ga at 2.91 Å", "moved_from_there_Å": 0.19, "s_electrons_gained_in_r²SCAN": 0.13, "initial-state_shift_in_r²SCAN_eV": -0.45, "of_which_the_change_from_the_perfect_film_eV": -0.26, "shift_with_the_hole_eV": {"r²SCAN": -0.83, "LAK": -0.91, "HSE06": -0.9}}], "other_atoms_within_4_Å": {"columns": "the atom (and its neighbours), its distance from the defect in Å, its initial-state shift in r²SCAN, and the change in that from the perfect film, in eV", "rows": ["O 156 (Ga2, was Ga3) 1.59 -1.33 -1.28", "Ga 65 (4 O, was 5 O) 2.18 0.18 -0.12", "Ga 37 (5 O) 2.66 -0.06 0.17", "O 155 (Ga3) 2.81 -0.08 0.33", "O 146 (Ga3) 2.84 -0.27 0.02", "Ga 56 (5 O) 2.99 -0.42 -0.53", "O 104 (Ga3) 3.10 0.14 -0.52", "Ga 32 (6 O, was 5 O) 3.21 -0.54 -0.76", "Ga 71 (4 O) 3.27 -0.18 -0.19", "Ga 35 (4 O) 3.29 0.10 0.14", "O 157 (Ga3) 3.29 -0.11 0.02", "O 168 (Ga3) 3.29 -0.01 0.03", "O 159 (Ga2, was Ga3) 3.30 -0.52 -0.96", "O 97 (Ga3) 3.35 -0.43 -0.08", "O 162 (Ga3) 3.49 0.28 0.18", "O 176 (Ga3) 3.63 0.31 0.34", "O 134 (Ga4, was Ga3) 3.76 -0.51 -0.09", "O 148 (Ga4, was Ga3) 3.78 -0.84 -0.74", "O 83 (Ga3) 3.84 0.61 -0.26", "Ga 33 (5 O, was 4 O) 3.85 -0.01 -0.04", "Ga 63 (4 O) 3.88 -0.18 0.13", "O 160 (Ga3) 3.89 0.02 -0.05"]}, "initial-state_shifts_in_r²SCAN_of_the_cell's_107_O_other_than_a_hydroxyl's": {"mean_change_from_the_perfect_film_of_the_14_within_4_Å_eV": -0.22, "greatest_eV": {"here": 0.82, "at_the_same_sites_in_the_perfect_film": 0.87}, "number_over_+0.8_eV": {"here": 1, "at_the_same_sites_in_the_perfect_film": 2}}, "rough_addition_to_the_shifts_beside_the_defect_if_it_were_alone,_with_no_background_or_free_carriers,_as_a_point_charge_in_the_film's_calculated_static_permittivity_eV": -0.24, "mean_seconds_for_one_hole_on_16_vCPUs,_with_the_last_two_starting_from_r²SCAN's_orbitals": {"the start in PBEsol": 211, "r²SCAN": 263, "LAK": 266, "HSE06": 2064}, "run_times": ["r²SCAN ground state, with core levels and field gradients, in VASP, 2 runs (180 to 181 atoms): 483 to 490 s each on 16 vCPUs (Intel Xeon).", "single points with a core hole in r²SCAN, then LAK, then HSE06, in VASP, 3 runs (181 atoms): 2,067 to 3,932 s each on 16 vCPUs (AMD EPYC, Intel Xeon).", "LAK ground state, with core levels and field gradients, in VASP (181 atoms): 794 s on 16 vCPUs (AMD EPYC).", "HSE06 ground state, with core levels and field gradients, in VASP (181 atoms): 2,742 s on 16 vCPUs (AMD EPYC)."]}